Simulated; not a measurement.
{"formula": "CsTl2BS3", "space_group": "P2_1/m", "property": "spin–orbit splittings at the band edges", "method": {"name": "r²SCAN with spin–orbit coupling", "program": "dft", "known_error": "In our tests on 11 semiconductors with no atom heavier than tellurium, r²SCAN's split-off energies were typically 5% under the measured ones (in Carrier and Wei, arXiv:cond-mat/0403409), while its gaps are usually too narrow, and its spin splittings have had only one test against measurement (Sakano et al., arXiv:1205.3005)."}, "notes": ["The bands, and so the gap, were made self-consistent with spin–orbit coupling, with no atom moved.", "The crystal has an inversion, which with time reversal keeps every level twofold, so no band's spins are split.", "Coordinates of k are in the reciprocal axes of the conventional cell.", "The remaining notes are on the crystal's structure and ground state.", "The gap in r²SCAN+rVV10 is typically 20 to 30% too narrow, by our tests.", "With spin–orbit coupling a gap in r²SCAN+rVV10 is usually too narrow, so it needn't be nearer the real one than the gap without."], "structure": {"cell": {"a": 5.681, "b": 9.745, "c": 6.987, "beta": 95.23}, "sites": [["Cs", "2e", 0.2017, 0.25, 0.0453], ["Tl", "4f", 0.2594, 0.5424, 0.6467], ["B", "2e", 0.5966, 0.25, 0.7141], ["S", "2e", 0.3359, 0.25, 0.5389], ["S", "4f", 0.2844, 0.5861, 0.2001]], "relaxed_in": "r²SCAN+rVV10", "starting_structure": "a calculated one, made by putting other elements into a structure from the Materials Project or the Crystallography Open Database and relaxing it with the learned potential PET-OMat"}, "values": {"r²SCAN_gap_without_the_coupling_eV": 2.14, "r²SCAN_gap_with_the_coupling_eV": 1.91, "valence_top_at": "near k = (0.44, 0.01, 0.42)", "conduction_bottom_at": "zone-boundary point k = (0, 0, 0.5)", "valence_spin_splitting_meV": 0, "valence_spin_splitting_coefficient_α_eV_Å": 0, "conduction_spin_splitting_meV": 0, "conduction_spin_splitting_coefficient_α_eV_Å": 0}, "ground_state": {"method": "r²SCAN+rVV10", "program": "dft", "energy_above_hull_meV_per_atom": 0, "magnetic_order": "none"}, "notes_on_the_results": {"notes": ["Without the coupling, neither edge is a threefold level that lies clear of the other bands, so no split-off energy is given."]}, "run_times": {"this_property": ["r²SCAN single point (14 atoms, 24 k-points): 7 s on 4 vCPUs (Intel Xeon 6975P-C).", "r²SCAN single point (14 atoms, 120 k-points): 6 s on 16 vCPUs (AMD EPYC).", "r²SCAN single point with band energies, 3 runs (14 atoms, 24 k-points): from 12 s (bands at 40 k-points) to 22 s (bands at 78 k-points) on 4 vCPUs, summing to 48 s.", "r²SCAN+SOC single point with band energies (14 atoms, 24 k-points, with a search for the band edges over many further k-points): 25 s on 16 vCPUs (Intel Xeon).", "Together these used 12 vCPU-minutes."]}}